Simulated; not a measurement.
{"formula": "Sc3Ni", "space_group": "Pnma", "property": "orbital make-up of the electronic states", "method": {"name": "r²SCAN, with Löwdin's projections of the states", "program": "our DFT code", "known_error": "In our tests on 61 crystals, our DFT code and VASP agreed within 0.05 eV on a centre and 1 point on a share nine times in ten, but another choice of orbitals often changes a share by 10 to 60% of itself, and typically moves a centre by 0.1 eV, or by 0.3 for an early metal's d and 0.7 for a metal's p."}, "notes": ["Our DFT code projects the states on free atoms' orbitals, made orthogonal by Löwdin's method, and our own script averages over energy, so counts and shares are approximate.", "A shell's centre is the mean energy of the middle 80% of its filled states, over all its element's atoms, and its marks are the means around their 10% and 90% points. Its count includes its share of the bonds, so a formally empty shell has one too.", "Energies are from the Fermi level, and states are counted down to −12 eV, or −17 for Sc 3d. A shell may have gaps between its marks, so its centre is a mean and needn't be a level. Weight in a distant band can pull a mark far out, and the centre too.", "Densities of states are of both spins, and are converged to about 5%, except beside narrow peaks and in dips. Those at the Fermi level are averaged over about 0.1 eV, so beside a steep edge they take in its tail.", "The rest of the states lies in shells that aren't named, such as most elements' outer s, or in no orbital, as between the atoms. Most metals' empty p shells aren't projected on, so their neighbours' counts and shares take in part of that weight.", "The d shell of Sc is wide enough to take in part of the neighbours' states, so its weight in the filled states and at the Fermi level can be too high."], "values": {"filled_shells": {"Sc 3d": {"electrons_per_atom": 1.9, "centre_eV": -1.3, "lower_mark_eV": -2.8, "upper_mark_eV": -0.2}, "Ni 3d": {"electrons_per_atom": 8.8, "centre_eV": -2.3, "lower_mark_eV": -2.7, "upper_mark_eV": -1.7}}, "states_at_the_fermi_level_per_eV_per_atom": 1.08, "mean_states_per_eV_per_atom_in_ranges_from_the_fermi_level": {"−1.5 to 0 eV": 0.81, "−0.3 to 0 eV": 1.12, "0 to 0.3 eV": 0.96, "0 to 1.5 eV": 1.27}, "shares_at_the_fermi_level_percent": {"Sc 3d": 71, "Ni 3d": 8, "the rest": 22}, "states_at_the_fermi_level_per_eV_per_atom_of_its_element": {"Sc 3d": 1.02, "Ni 3d": 0.33}}, "structure": {"cell": {"a": 6.279, "b": 8.861, "c": 5.899}, "sites": [["Sc", "4c", 0.0326, 0.25, 0.122], ["Sc", "8d", 0.183, 0.0614, 0.6881], ["Ni", "4c", 0.4069, 0.25, 0.9626]], "relaxed_in": "r²SCAN", "starting_structure": "a calculated one from the Alexandria database"}, "ground_state": {"method": "r²SCAN", "program": "our DFT code", "energy_above_hull_meV_per_atom": 0, "magnetic_order": "none"}, "notes_on_the_results": {"notes": ["Within 1.5 eV of the Fermi level the density of states, per eV and atom and averaged over about 0.1 eV, is highest (2.05) at +1.25 eV. Within 1.5 eV of the Fermi level it is lowest (0.35) at −1.15 eV."]}, "run_times": {"this_property": ["Our DFT code, r²SCAN single point with density of states (16 atoms, 144 k-points, 968-point k-mesh for the density of states): 54 s on 16 vCPUs (AMD EPYC)."]}}